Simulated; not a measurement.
{"formula": "Ba2Pd6BSb", "space_group": "R-3m", "property": "electric field gradients and quadrupole couplings", "method": {"name": "r²SCAN", "program": "our DFT code", "known_error": "In our tests on 74 crystals, 83 quadrupole couplings of various elements lay typically 10% from the measured ones, and within 25% four times in five, though small ones can be far off."}, "notes": ["The gradients are for atoms at rest. Vzz is the tensor's principal value of largest size. A coupling is the size of eQVzz/h, for the isotope's tabulated quadrupole moment Q (Stone, IAEA, INDC(NDS)-0833, 2021).", "Spin–orbit coupling is left out, which can move the gradients at and beside Sb. In our tests it moved some heavy elements' by next to nothing, and Bi's in Bi₂Se₃ by over half.", "The gradient at Pd is what is left of large parts that cancel. In our repeats of gradients over 0.3 × 10²¹ V/m² that passed our other checks, our DFT code's and VASP's sizes differed by over a quarter at 3 of 36 sites of Pd and 12 of 55 of Pt."], "caution": "Some of these results are doubtful; see the notes after them.", "structure": {"cell": {"a": 6.083, "c": 19.319}, "sites": [["Ba", "6c", 0, 0, 0.2245], ["Pd", "18h", 0.1588, 0.8412, 0.6119], ["B", "3a", 0, 0, 0], ["Sb", "3b", 0, 0, 0.5]], "relaxed_in": "r²SCAN", "starting_structure": "a calculated one from the Alexandria database"}, "values": {"sites": {"Ba": {"Vzz_1e21_V_per_m2": -0.33, "asymmetry": 0.0, "isotope": "137Ba", "quadrupole_coupling_size_MHz": 1.89, "highest_NQR_line_MHz": 0.945}, "Pd": {"Vzz_1e21_V_per_m2": -5.71, "asymmetry": 0.52, "isotope": "105Pd", "quadrupole_coupling_size_MHz": 91.1, "highest_NQR_line_MHz": 26.1}, "B": {"Vzz_1e21_V_per_m2": 0.3, "asymmetry": 0.0, "isotope": "11B", "quadrupole_coupling_size_MHz": 0.293, "highest_NQR_line_MHz": 0.146}, "Sb": {"Vzz_1e21_V_per_m2": -0.2, "asymmetry": 0.0, "Vzz_axis": "along c", "isotope": "121Sb", "quadrupole_coupling_size_MHz": 2.64, "highest_NQR_line_MHz": 0.791}}}, "ground_state": {"method": "r²SCAN", "program": "our DFT code", "energy_above_hull_meV_per_atom": 34, "magnetic_order": "none"}, "notes_on_the_results": {"notes": ["At Sb, a coarser mesh of k-points changes the gradient by 6%.", "By Löwdin's projections, Sb's p orbital along the axis of Vzz holds 1.23 electrons, and the two across it 1.22 each on average. These counts move charge from anions to cations, so they compare only between sites with like neighbours, and to about 0.03 electron. In our tests an imbalance of under 0.2 electron followed the gradient poorly.", "At Ba, Pd and B, a coarser mesh of k-points may change the gradient by up to a quarter, or by 0.04 × 10²¹ V/m² where it is small."]}, "run_times": {"this_property": ["Our DFT code, r²SCAN single point with electric field gradients, 2 runs (10 atoms): 14 s (11×11×11 k-mesh) and 18 s (1,960 k-points) on 16 vCPUs (AMD EPYC).", "Our DFT code, r²SCAN single point (10 atoms, 448 k-points): 28 s on 4 vCPUs (AMD EPYC).", "Together these used 10 vCPU-minutes."]}}